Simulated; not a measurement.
{"formula": "Sc3PtC", "space_group": "Pm-3m", "property": "magnetic ground state among collinear orders", "method": {"name": "r²SCAN", "program": "dft", "known_error": "On metals with no moment on V to Ni or in an f shell in our tests, it told rightly whether a magnet has a net moment or is an antiferromagnet in 4 of 7, gave moments to 7 of 18 that have no magnetic order, and made weak magnets' moments several times too large. Its competing phases and elements may have used any of our builds. Put on one zero, their energies agreed within 0.13 meV per atom in nine of ten, but about one magnetic run in fifty ended in another state."}, "notes": ["The moments are spins alone, and a site's is that within a sphere whose radius is about 0.4 of its atom's shortest bond.", "The values leave out spin–orbit coupling."], "caution": "Some of these results are doubtful; see the notes after them.", "values": {"magnetic_order": "antiferromagnetic", "kind_of_order_is_decided_in_this_method": true, "net_moment_μB_per_formula_unit": 0.0, "site_moments_μB": {"Sc": [0.05, -0.05, 0.0]}, "list_of_orders": [{"order": "the ground state's order", "energy_meV_per_magnetic_atom": -11.6}, {"order": "parallel spins", "energy_meV_per_magnetic_atom": 0}]}, "structure": {"cell": {"a": 4.427}, "sites": [["Sc", "3c", 0, 0.5, 0.5], ["Pt", "1a", 0, 0, 0], ["C", "1b", 0.5, 0.5, 0.5]], "relaxed_in": "r²SCAN", "starting_structure": "a calculated one from the Alexandria database"}, "ground_state": {"method": "r²SCAN", "program": "dft", "energy_above_hull_meV_per_atom": 85}, "notes_on_the_results": {"notes": ["By their coarse meshes of k-points, the list's energies can be several meV off.", "Another structure of this formula, one built by analogy with a form of Sc₃AgC, in space group Imma, lies 79 meV per atom below the crystal.", "Spins are opposed in 1/3 of the Sc–Sc pairs at 4.43 Å and in 2/3 at 6.26 Å. The spins form alternating (100) layers, 4.4 Å apart. DFT often gives a metal weak moments that the real one lacks, so this one's may not be real.", "This is the lowest state found from seven collinear starts. The list's distances and energies, per magnetic atom, are from rougher runs with fewer k-points, on the structure relaxed from parallel spins. With the full k-points, and relaxed only where that promised a gain, this state lies 12.1 meV per magnetic atom below parallel spins. Relaxing this order promised next to no gain, so its structure is the one to which the parallel start relaxed. The atoms that count as magnetic here are 1/3 of the Sc."]}}